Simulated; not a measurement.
{"formula": "LaGa3SnS7", "space_group": "P2_1/c", "property": "Mössbauer parameters", "of": {"nucleus": "119Sn"}, "method": {"name": "r²SCAN", "program": "dft", "known_error": "In our tests its isomer shifts missed 27 measured ones by 0.12 mm/s on average, and its splittings were typically a quarter off, and too large for tin(II)."}, "notes": ["The parameters are for atoms at rest. Velocities are for the γ ray of 23.87 keV. The splitting has the sign of eQVzz, for the excited level's tabulated quadrupole moment Q of −132 mb (Stone, IAEA, INDC(NDS)-0833, 2021).", "The isomer shift is against CaSnO₃ or SnO₂, from the density at the nucleus by a straight line that is fitted to the measured shifts of 27 sites. How well it ranks similar crystals hasn't been tested.", "Spin–orbit coupling is left out, which can move the gradients at and beside Sn. In our tests it moved some heavy elements' by next to nothing, and Bi's in Bi₂Se₃ by over half.", "The remaining notes are on the crystal's structure and ground state.", "The gap in r²SCAN is typically 20 to 30% too narrow, by our tests."], "values": {"sites": {"Sn": {"isomer_shift_mm_per_s": 3.77, "quadrupole_splitting_mm_per_s": 0.7, "Vzz_1e21_V_per_m2": -8.47, "asymmetry": 0.06, "Vzz_axis": "at 35° to its shortest bond (to S)"}}}, "structure": {"cell": {"a": 11.426, "b": 9.694, "c": 12.269, "beta": 121.35}, "sites": [["La", "4e", 0.0766, 0.0084, 0.2388], ["Ga", "4e", 0.0916, 0.7139, 0.0371], ["Ga", "4e", 0.2781, 0.117, 0.643], ["Ga", "4e", 0.3724, 0.0304, 0.1544], ["Sn", "4e", 0.4479, 0.7211, 0.9764], ["S", "4e", 0.084, 0.7079, 0.2133], ["S", "4e", 0.1006, 0.189, 0.6628], ["S", "4e", 0.1545, 0.5609, 0.5301], ["S", "4e", 0.2374, 0.5713, 0.0177], ["S", "4e", 0.3257, 0.226, 0.0353], ["S", "4e", 0.379, 0.0472, 0.3408], ["S", "4e", 0.4461, 0.0638, 0.8447]], "relaxed_in": "r²SCAN", "starting_structure": "a calculated one from the Open Quantum Materials Database"}, "ground_state": {"method": "r²SCAN", "program": "dft", "energy_above_hull_meV_per_atom": 4, "magnetic_order": "none"}, "notes_on_the_results": {"notes": ["By Löwdin's projections, Sn's valence shell holds 1.87 s and 1.57 p electrons, of which the p orbital along the axis of Vzz holds 0.59 electrons, and the two across it 0.49 each on average. These counts move charge from anions to cations, so they compare only between sites with like neighbours, and to about 0.03 electron. In our tests an imbalance of under 0.2 electron followed the gradient poorly. In a few test crystals an s electron was worth about +3.6 mm/s of shift, and a p electron −0.4."]}, "run_times": {"this_property": ["r²SCAN single point with electric field gradients (48 atoms, 36 k-points): 29 s on 16 vCPUs (AMD EPYC).", "r²SCAN single point (48 atoms, 36 k-points): 53 s on 16 vCPUs (AMD EPYC).", "Together these used 22 vCPU-minutes."]}}